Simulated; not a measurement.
{"formula": "Ti8MoSi2", "space_group": "C2/m", "property": "Bader charges", "method": {"name": "r²SCAN, with Bader's analysis of the density", "program": "our DFT code", "known_error": "In our tests on over 100 crystals, our DFT code's and VASP's mean charges of an element differed by 0.01 e in the median, and by about 0.3 e at most, in perchlorates, where our DFT code's match a calculation with all the electrons."}, "notes": ["Sites are numbered by element in the order of the structure's list, and are given only where an element's atoms differ by 0.05 e or more.", "A Bader charge is not an oxidation state: in a salt it's usually smaller, and in an alloy it also counts how the atoms share the space.", "Our own script averages the atoms' charges, and gives any maximum of the density on a bond between two like atoms of a non-metal or metalloid to those atoms.", "Electrons between the atoms, as in an electride, count as an atom's unless the density has a maximum there."], "values": {"mean_charges_e": {"Ti": 0.83, "Mo": -2.18, "Si": -2.23}, "charges_of_unlike_sites_e": {"Ti1": 0.72, "Ti2": 0.87, "Ti3": 1.1, "Ti4": 0.63}, "mean_basin_volumes_Å3": {"Ti": 13.0, "Mo": 27.5, "Si": 23.9}}, "structure": {"cell": {"a": 14.854, "b": 3.909, "c": 6.72, "beta": 113.42}, "sites": [["Ti", "4i", 0.088, 0, 0.4608], ["Ti", "4i", 0.1749, 0, 0.9278], ["Ti", "4i", 0.318, 0, 0.722], ["Ti", "4i", 0.4656, 0, 0.2084], ["Mo", "2a", 0, 0, 0], ["Si", "4i", 0.3075, 0, 0.3248]], "relaxed_in": "r²SCAN", "starting_structure": "a calculated one from the Alexandria database"}, "ground_state": {"method": "r²SCAN", "program": "our DFT code", "energy_above_hull_meV_per_atom": 110, "magnetic_order": "none"}, "run_times": {"this_property": ["Our DFT code, r²SCAN single point with Bader charges (11 atoms, 512 k-points): 22 s on 16 vCPUs (AMD EPYC)."]}}